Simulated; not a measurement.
{"formula": "Mg2Pd3In2", "space_group": "R-3m", "property": "relaxed structure and formation energy", "method": {"name": "r²SCAN", "program": "dft", "known_error": "On alloys and other crystals with few anions or none in our tests, it missed measured formation enthalpies by 0.05 eV per atom and volumes by 1.5% on average."}, "notes": ["A learned potential took the relaxation's first steps, and DFT finished it. No distortion of lower symmetry was looked for, except any that an order of spins or orbitals brings, so the crystal may be unstable against one.", "The hull is built from a list of measured and predicted phases of these elements, in the same method. Most of those were relaxed by a learned potential and then loosely by DFT, which in a few left the potential's cell as it was.", "In our tests the cohesive energies of 22 transition metals missed by 0.4 eV per atom on average, and a compound carries its elements' errors in proportion.", "The states at the Fermi level are averaged over about 0.1 eV.", "A label such as Pd1 counts that element's sites, in the structure's order.", "Our list of phases has no other structure of this formula, so none was compared."], "values": {"formation_energy_eV_per_atom": -0.596, "energy_above_hull_meV_per_atom": 49, "cohesive_energy_eV_per_atom": 3.53, "band_gap_eV": 0.0, "states_at_fermi_level_per_eV_per_atom": 0.31, "unenhanced_sommerfeld_coefficient_mJ_per_K2_per_mol_of_atoms": 0.73, "density_g_per_cm3": 7.66, "volume_Å3_per_atom": 18.5, "magnetic_order": "none", "dimensions_of_bonding": 3, "is_polar": false, "nearest_neighbours_Å": {"Pd–In": 2.69, "Mg–Pd": 2.73}, "neighbours": {"Mg": "5 Pd (1 at 2.73, 1 at 2.80 and 3 at 2.86 Å), 3 Mg at 3.08 Å and 3 In at 3.11 Å", "Pd1": "2 Mg at 2.80 Å, 6 In at 2.86 Å and 6 Pd at 3.12 Å", "Pd2": "4 In (3 at 2.69 and 1 at 2.81 Å), 4 Mg (1 at 2.73 and 3 at 2.86 Å) and 3 Pd at 3.12 Å", "In": "7 Pd (3 at 2.69, 1 at 2.81 and 3 at 2.86 Å) and 3 Mg at 3.11 Å"}, "shortest_distances_of_other_pairs_Å": {"In–In": 3.47}, "lowest_mixture_of_other_formulas": [{"formula": "MgPd2In2", "space_group": "P-3m1", "share_of_atoms": 0.714, "formation_energy_eV_per_atom": -0.617, "structure_is_from": "Alexandria"}, {"formula": "MgPd", "space_group": "Pm-3m", "share_of_atoms": 0.286, "formation_energy_eV_per_atom": -0.717, "structure_is_from": "the Materials Project"}], "energy_above_that_mixture_meV_per_atom": 49}, "structure": {"cell": {"a": 4.556, "c": 21.613}, "sites": [["Mg", "6c", 0, 0, 0.1295], ["Pd", "3a", 0, 0, 0], ["Pd", "6c", 0, 0, 0.2559], ["In", "6c", 0, 0, 0.3858]], "relaxed_in": "r²SCAN", "before_relaxation": {"source": "a calculated one from the Alexandria database", "space_group": "R-3m", "cell": {"a": 4.613, "c": 21.601}, "sites": [["Mg", "6c", 0, 0, 0.1295], ["Pd", "3a", 0, 0, 0], ["Pd", "6c", 0, 0, 0.2551], ["In", "6c", 0, 0, 0.3867]]}}, "notes_on_the_results": {"notes": ["The formation energy is relative to hcp Mg, fcc Pd (ferromagnetic in r²SCAN, unlike the real metal; the moments lower it by about 10 meV per atom) and tetragonal In.", "No lower state came from starting with parallel spins."]}, "run_times": {"relaxation_and_ground_state": ["The learned potential PET-MAD, first guess at the structure, which DFT may not use (7 atoms): 12 s on 4 vCPUs (AMD EPYC).", "r²SCAN single point, 5 runs (7 atoms): from 7 s (256 k-points, light settings) to 36 s (256 k-points, spin-polarised, light settings) on 4 vCPUs, summing to 1.7 min.", "r²SCAN relaxation (7 atoms, 320 k-points, 6 steps): 38 s on 4 vCPUs (AMD EPYC).", "r²SCAN single point with band energies (7 atoms, 392 k-points, bands at 180 k-points): 31 s on 4 vCPUs (AMD EPYC).", "Together these used 12 vCPU-minutes."]}}